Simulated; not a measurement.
{"formula": "Y3Mg3PtCuAu", "space_group": "P-6", "property": "orbital make-up of the electronic states", "method": {"name": "r²SCAN, with Löwdin's projections of the states", "program": "our DFT code", "known_error": "In our tests on 61 crystals, our DFT code and VASP agreed within 0.05 eV on a centre and 1 point on a share nine times in ten, but another choice of orbitals often changes a share by 10 to 60% of itself, and typically moves a centre by 0.1 eV, or by 0.3 for an early metal's d and 0.7 for a metal's p."}, "notes": ["Our DFT code projects the states on free atoms' orbitals, made orthogonal by Löwdin's method, and our own script averages over energy, so counts and shares are approximate.", "A shell's centre is the mean energy of the middle 80% of its filled states, over all its element's atoms, and its marks are the means around their 10% and 90% points. Its count includes its share of the bonds, so a formally empty shell has one too.", "Energies are from the Fermi level, and states are counted down to −12 eV, or −17 for Y 4d. A shell may have gaps between its marks, so its centre is a mean and needn't be a level. Weight in a distant band can pull a mark far out, and the centre too.", "Densities of states are of both spins, and are converged to about 5%, except beside narrow peaks and in dips. Those at the Fermi level are averaged over about 0.1 eV, so beside a steep edge they take in its tail.", "The d shell of Y is wide enough to take in part of the neighbours' states, so its weight in the filled states and at the Fermi level can be too high.", "These states are calculated without spin–orbit coupling, which would split Au 5d and Pt 5d."], "caution": "Some of these results are doubtful; see the notes after them.", "values": {"filled_shells": {"Y 4d": {"electrons_per_atom": 2.3, "centre_eV": -2.05, "lower_mark_eV": -4.9, "upper_mark_eV": -0.2}, "Pt 5d": {"electrons_per_atom": 9.1, "centre_eV": -3.58, "lower_mark_eV": -4.0, "upper_mark_eV": -2.8}, "Cu 3d": {"electrons_per_atom": 9.8, "centre_eV": -3.14, "lower_mark_eV": -3.4, "upper_mark_eV": -2.9}, "Au 5d": {"electrons_per_atom": 9.6, "centre_eV": -5.14, "lower_mark_eV": -5.4, "upper_mark_eV": -4.5}}, "states_at_the_fermi_level_per_eV_per_atom": 0.76, "mean_states_per_eV_per_atom_in_ranges_from_the_fermi_level": {"−1.5 to 0 eV": 0.49, "−0.3 to 0 eV": 0.86, "0 to 0.3 eV": 0.69, "0 to 1.5 eV": 0.57}, "shares_at_the_fermi_level_percent": {"Y 4d": 53, "Pt 5d": 2, "Cu 3d": 1, "Au 5d": 1, "the rest": 43}, "states_at_the_fermi_level_per_eV_per_atom_of_its_element": {"Y 4d": 1.21, "Pt 5d": 0.14, "Cu 3d": 0.079, "Au 5d": 0.069}}, "structure": {"cell": {"a": 7.574, "c": 3.938}, "sites": [["Y", "3j", 0.3213, 0.075, 0], ["Mg", "3k", 0.0915, 0.6659, 0.5], ["Pt", "1b", 0, 0, 0.5], ["Cu", "1c", "1/3", "2/3", 0], ["Au", "1f", "2/3", "1/3", 0.5]], "relaxed_in": "r²SCAN", "starting_structure": "a calculated one from the Open Quantum Materials Database"}, "ground_state": {"method": "r²SCAN", "program": "our DFT code", "energy_above_hull_meV_per_atom": 0, "magnetic_order": "none"}, "notes_on_the_results": {"notes": ["Within 1.5 eV of the Fermi level the density of states, per eV and atom and averaged over about 0.1 eV, is highest (0.90) at the upper end of that range. Within 1.5 eV of the Fermi level it is lowest (0.25) at −1.20 eV.", "The rest of the states lies in shells that aren't named, such as most elements' outer s, or in no orbital, as between the atoms. At the Fermi level it is so large that the named shells are a poor description. Most metals' empty p shells aren't projected on, so their neighbours' counts and shares take in part of that weight."]}, "run_times": {"this_property": ["Our DFT code, r²SCAN single point with density of states (9 atoms, 324 k-points, 1,700-point k-mesh for the density of states): 27 s on 16 vCPUs (AMD EPYC)."]}}